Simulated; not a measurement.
{"formula": "In2Ti2O7", "space_group": "C2/m", "property": "point defect", "of": {"defect": "interstitial Ti"}, "method": {"name": "DD-RSH-CAM supercell at one k-point, with the atoms held where r²SCAN left them after a search in PBEsol, and corrected for its size", "program": "VASP 6.6.1, with our DFT code for the band gap and the permittivities, and pydefect 0.10.1 for the correction"}, "notes": ["Charges from +4 to −2 were calculated, in a supercell of 66 atoms whose images lie 10.4 Å apart. There, at one mean-value k-point, away from Γ, VASP relaxed 20 defect structures with PBEsol, and then, with r²SCAN, the best at each charge that the defect held. A relaxation stops, often at its first step in the second functional, once it is predicted to gain under 4 meV more in the first or 8 meV in the second, and that gain is counted. One that runs out of steps may have up to 50 meV left. The size correction (after Kumagai and Oba) uses a static permittivity of 10.6 to 18.1 by axis.", "VASP then ran DD-RSH-CAM on six of the defect's structures and on the perfect cell, with the atoms held. Those are the states that were stable in r²SCAN or might become so, with any other spin that lay lowest in PBEsol but that neither of the two could hold, and the hybrid hasn't tested any other charge. The valence-band top is the perfect cell's highest level, moved by r²SCAN's step from its k-point to the true top, and the gap of 6.1 eV is DD-RSH-CAM's by our DFT code. DD-RSH-CAM's share of exact exchange falls from 100% at short range to 24% at long range, which is the inverse of the crystal's electronic permittivity, and is half way between at 0.4 Å. Where a band edge is made of d levels whose shell isn't full, DD-RSH-CAM's gap can be far too wide: by 1 to 3 eV in the monoxides from MnO to NiO (Liu et al., 2020, J. Phys.: Condens. Matter 32, 015502). In our tests it is 0.7 eV too wide in TiO₂, whose shell is empty, and in LiCoO₂, whose cobalt has no moment, it is 6.5 eV where HSE06 gives 4.2.", "Where Ti has a partly filled d or f shell, its levels are less sure, since its structures and spins come from semilocal functionals, and a hybrid too can misplace such a shell.", "Each charge's spin was chosen at a k-point that splits degenerate levels, and in PBEsol unless another came close there, so a higher one may be the true one. Only its likeliest places were calculated, so a lower one may have been missed. Only the nearest neighbours are listed, so longer bonds may be left out.", "The remaining notes are on the crystal's structure and ground state.", "In a wide-gap oxide of Ti, V, Nb, Ta, Mo or W, the gap in r²SCAN is typically 0 to 15% below the measured edge of absorption, by our tests."], "caution": "Some of these results are doubtful; see the notes after them.", "values": {"host_band_gap_eV": 6.15, "stable_charges": null, "transition_levels": [{"charges": "+4/+3", "above_valence_band_eV": 3.09, "below_conduction_band_eV": 3.06}, {"charges": "+3/+1", "above_valence_band_eV": null, "below_conduction_band_eV": null}, {"charges": "+1/0", "above_valence_band_eV": 5.25, "below_conduction_band_eV": 0.89}]}, "structure": {"cell": {"a": 6.493, "b": 9.064, "c": 5.208, "beta": 100.72}, "sites": [["In", "4g", 0, 0.3117, 0], ["Ti", "4i", 0.2501, 0, 0.3994], ["O", "2c", 0, 0, 0.5], ["O", "4i", 0.429, 0, 0.7271], ["O", "8j", 0.2322, 0.1699, 0.2062]], "relaxed_in": "r²SCAN", "starting_structure": "a calculated one, made by putting other elements into a structure from the Materials Project or the Crystallography Open Database and relaxing it with the learned potential PET-OMat"}, "ground_state": {"method": "r²SCAN", "program": "our DFT code", "energy_above_hull_meV_per_atom": 33, "magnetic_order": "none"}, "notes_on_the_results": {"notes": ["A charge of −1 isn't counted, since its last carriers may belong to the host, and stay near the defect only in so small a cell. But it may be a real state of the defect.", "At a charge of +2 it was run only without spin, between two states that have spin. So a lower state there may have been missed, and the level that skips it isn't settled.", "As the Fermi level rises through the gap, the defect's charge seems to go from +4 to +3, then +1, then 0, then −1. (+4/+3) lies 3.09 eV above the valence-band top and 3.06 eV below the conduction-band bottom. (+3/+1) isn't settled, and came out 4.71 eV above the valence-band top and 1.44 eV below the conduction-band bottom. It takes more than one electron at once (negative U), and there the charge +2 lies 0.50 eV higher. (+1/0) lies 5.25 eV above the valence-band top and 0.89 eV below the conduction-band bottom. (0/−1) isn't settled, and came out 5.46 eV above the valence-band top and 0.69 eV below the conduction-band bottom.", "Counting from the valence-band top, the study from r²SCAN's energies, in HSE06's gap of 4.9 eV, has (+4/+3) at 2.81 eV; (+3/+2) at 3.45 eV; (+2/+1) at 3.62 eV; (+1/0) at 4.12 eV. That puts (+4/+3) 2.05 eV, (+3/+2) 1.41 eV, (+2/+1) 1.24 eV and (+1/0) 0.74 eV below HSE06's conduction-band bottom.", "At a charge of +4, it has 5 O at 1.89 to 1.97 Å. At a charge of +3, with one unpaired electron and 94% of the atoms' spin on one Ti, it has 5 O at 1.93 to 2.07 Å. At a charge of +1, with one unpaired electron and 90% of the atoms' spin on one Ti, it has 5 O at 1.94 to 2.20 Å, and one In atom has moved 0.9 Å away from it. At a charge of 0, with two unpaired electrons and 90% of the atoms' spin on two Ti, it has 5 O at 2.00 to 2.23 Å, and one In atom has moved 0.8 Å away from it. At a charge of −1, with one unpaired electron and 91% of the atoms' spin on three Ti, it has 5 O at 2.01 to 2.28 Å, and one In atom has moved 0.8 Å away from it.", "At a charge of −1, DD-RSH-CAM leaves a force of 3.0 eV/Å, net of any in the perfect cell, on an atom, so that state might gain up to some tenths of an eV by relaxing."], "on_the_method": {"known_error": "This sort of defect wasn't checked systematically, but donors' levels deeper than 0.1 eV were 0.4 eV from measured ones on average, and anion vacancies' 0.2 eV."}}, "run_times": {"this_property": ["Our DFT code, r²SCAN DFPT permittivity and Born charges with their ground state (11 atoms, 64 k-points, further k-points of its own for the field's response): 13 s on 16 vCPUs (Intel Xeon).", "Our DFT code, RPA@r²SCAN dielectric matrix at one q-point with its ground state (11 atoms, 3 k-points, 628 empty bands, 150 eV screening cutoff): 12 s on 16 vCPUs (AMD EPYC).", "Our DFT code, DD-RSH-CAM single point (11 atoms, 36 k-points): 25 s on 16 vCPUs (AMD EPYC).", "Our DFT code, DD-RSH-CAM's screened stand-in single point with band energies (11 atoms, 36 k-points, bands at 5 k-points): 57 s on 16 vCPUs (AMD EPYC).", "Our DFT code, r²SCAN single point (11 atoms, 64 k-points): 7 s on 4 vCPUs (AMD EPYC).", "Our DFT code, HSE06 single point with band energies (11 atoms, 36 k-points, bands at 5 k-points): 35 s on 16 vCPUs (AMD EPYC).", "Our DFT code, r²SCAN single point with band energies (11 atoms, 144 k-points, bands at 4 k-points): 9 s on 4 vCPUs (AMD EPYC).", "Our DFT code, r²SCAN DFPT Γ-point phonons, permittivity and Born charges with their ground state (11 atoms, 64 k-points, further k-points of its own for the field's response): 20 s on 16 vCPUs (AMD EPYC).", "pydefect, finite-size charge corrections, 27 runs: 1 to 4 s each on 4 vCPUs, summing to 64 s.", "Its runs, timed or not, include those on the perfect crystal, and the semilocal search for the defect's structures."]}}